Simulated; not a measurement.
{"formula": "C15H6BrNO3", "space_group": "P-1", "property": "orbital make-up of the electronic states", "method": {"name": "r²SCAN+rVV10, with Löwdin's projections of the states", "program": "our DFT code", "known_error": "In our tests on 61 crystals, our DFT code and VASP agreed within 0.05 eV on a centre and 1 point on a share nine times in ten, but another choice of orbitals often changes a share by 10 to 60% of itself, and typically moves a centre by 0.1 eV, or by 0.3 for an early metal's d and 0.7 for a metal's p."}, "notes": ["Our DFT code projects the states on free atoms' orbitals, made orthogonal by Löwdin's method, and our own script averages over energy, so counts and shares are approximate.", "A shell's centre is the mean energy of the middle 80% of its filled states, over all its element's atoms, and its marks are the means around their 10% and 90% points. Its count includes its share of the bonds, so a formally empty shell has one too.", "Energies are from the valence-band top, and states are counted down to −12 eV. A shell may have gaps between its marks, so its centre is a mean and needn't be a level. Weight in a distant band can pull a mark far out, and the centre too.", "The shares of the highest filled and the lowest empty state are means over any states that are degenerate with them. Those within 0.3 eV can differ, since a flatter band nearby can outweigh that state.", "The rest of the states lies in shells that aren't named, such as most elements' outer s, or in no orbital, as between the atoms.", "These states are calculated without spin–orbit coupling, which would split Br 4p."], "caution": "Some of these results are doubtful; see the notes after them.", "structure": {"cell": {"a": 5.694, "b": 8.803, "c": 12.822, "alpha": 69.47, "beta": 77.56, "gamma": 78.84}, "sites": [["C", "2i", 0.0351, 0.2481, 0.3324], ["C", "2i", 0.0578, 0.268, 0.1372], ["C", "2i", 0.0824, 0.2895, 0.9337], ["C", "2i", 0.0952, 0.7716, 0.2317], ["C", "2i", 0.1053, 0.3127, 0.7394], ["C", "2i", 0.1165, 0.7981, 0.0364], ["C", "2i", 0.1338, 0.8263, 0.8311], ["C", "2i", 0.1456, 0.3066, 0.219], ["C", "2i", 0.1498, 0.8469, 0.6357], ["C", "2i", 0.1694, 0.3296, 0.0192], ["C", "2i", 0.1941, 0.3439, 0.8214], ["C", "2i", 0.2052, 0.8278, 0.1197], ["C", "2i", 0.2335, 0.8591, 0.9178], ["C", "2i", 0.2351, 0.8856, 0.7172], ["C", "2i", 0.4218, 0.9882, 0.6767], ["H", "2i", 0.1656, 0.7949, 0.296], ["H", "2i", 0.1928, 0.3549, 0.6524], ["H", "2i", 0.231, 0.8911, 0.5477], ["H", "2i", 0.3482, 0.4109, 0.8], ["H", "2i", 0.3588, 0.8956, 0.0961], ["H", "2i", 0.3737, 0.4277, 0.1087], ["O", "2i", 0.3254, 0.3945, 0.1929], ["O", "2i", 0.3322, 0.4186, 0.9911], ["O", "2i", 0.4097, 0.9334, 0.8905], ["N", "2i", 0.4319, 0.9249, 0.3685], ["Br", "2i", 0.1528, 0.2968, 0.4418]], "relaxed_in": "r²SCAN+rVV10", "starting_structure": "a measured one from the Crystallography Open Database"}, "values": {"filled_shells": {"C 2p": {"electrons_per_atom": 2.6, "centre_eV": -5.03, "lower_mark_eV": -9.7, "upper_mark_eV": -1.1}, "H 1s": {"electrons_per_atom": 0.6, "centre_eV": -5.92, "lower_mark_eV": -10.0, "upper_mark_eV": -3.1}, "O 2p": {"electrons_per_atom": 4.6, "centre_eV": -4.04, "lower_mark_eV": -8.1, "upper_mark_eV": -0.7}, "N 2p": {"electrons_per_atom": 3.5, "centre_eV": -3.05, "lower_mark_eV": -4.3, "upper_mark_eV": -1.4}, "Br 4p": {"electrons_per_atom": 5.0, "centre_eV": -2.34, "lower_mark_eV": -5.5, "upper_mark_eV": -0.9}}, "shares_within_0.3_eV_of_the_valence_band_top_percent": {"C 2p": 56, "O 2p": 21, "Br 4p": 13, "N 2p": 8, "the rest": 1}, "shares_within_0.3_eV_of_the_conduction_band_bottom_percent": {"C 2p": 66, "O 2p": 28, "N 2p": 3, "Br 4p": 1, "the rest": 2}, "shares_of_the_highest_filled_state_percent": {"C 2p": 59, "O 2p": 20, "Br 4p": 11, "N 2p": 10, "the rest": 1}, "shares_of_the_lowest_empty_state_percent": {"C 2p": 65, "O 2p": 28, "N 2p": 3, "Br 4p": 2, "the rest": 2}}, "ground_state": {"method": "r²SCAN+rVV10", "program": "our DFT code", "energy_above_hull_meV_per_atom": 308, "magnetic_order": "none"}, "notes_on_the_results": {"notes": ["What a shell has below the lowest energy that is counted, as in the 2s bands of N, O and F, is left out, so its count can be short. That limit may run through a band here, so the marks and centres of H 1s may depend on it.", "The remaining notes are on the crystal's structure and ground state.", "In our tests on crystals of molecules, so narrow a gap in r²SCAN+rVV10 was typically 25 to 40% narrower than HSE06's, which may itself be too narrow."]}, "run_times": {"this_property": ["Our DFT code, r²SCAN+rVV10 single point with density of states (52 atoms, 45 k-points, 350-point k-mesh for the density of states): 2.1 min on 16 vCPUs (AMD EPYC)."]}}